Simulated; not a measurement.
{"formula": "EuCo2As2", "space_group": "I4/mmm", "property": "Bader charges", "method": {"name": "r²SCAN, with Bader's analysis of the density", "program": "our DFT code", "known_error": "In our tests on over 100 crystals, our DFT code's and VASP's mean charges of an element differed by 0.01 e in the median, and by about 0.3 e at most, in perchlorates, where our DFT code's match a calculation with all the electrons."}, "notes": ["A Bader charge is not an oxidation state: in a salt it's usually smaller, and in an alloy it also counts how the atoms share the space.", "Our own script averages the atoms' charges, and gives any maximum of the density on a bond between two like atoms of a non-metal or metalloid to those atoms.", "Electrons between the atoms, as in an electride, count as an atom's unless the density has a maximum there.", "The remaining notes are on the crystal's structure and ground state.", "r²SCAN puts Eu's filled 4f levels too high, which narrows the gap of a compound of divalent Eu or closes it, and its volume can be 5% too small.", "r²SCAN can give a metal moments that are too large, or that the real one lacks, and can choose the wrong order."], "values": {"mean_charges_e": {"Eu": 1.38, "Co": 0.03, "As": -0.72}, "mean_basin_volumes_Å3": {"Eu": 18.6, "Co": 12.7, "As": 20.1}}, "structure": {"cell": {"a": 4.023, "c": 10.389}, "sites": [["Eu", "2a", 0, 0, 0], ["Co", "4d", 0, 0.5, 0.25], ["As", "4e", 0, 0, 0.3603]], "relaxed_in": "r²SCAN", "starting_structure": "a calculated one from the Materials Project"}, "ground_state": {"method": "r²SCAN", "program": "our DFT code", "energy_above_hull_meV_per_atom": 0, "magnetic_order": "ferromagnetic"}, "run_times": {"this_property": ["Our DFT code, r²SCAN single point with Bader charges (5 atoms, 1,125 k-points, spin-polarised): 68 s on 4 vCPUs (AMD EPYC)."]}}